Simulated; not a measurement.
{"fragment": "Ni", "formula": "Ni", "covered_by": "Si*, 9 in the cell, or 7.8 a nm²", "face": "NiSi₂(111)", "about": "Part of a network of reactions for the thermal atomic layer deposition of NiSi2 on itself. The slab was cut from the crystal at rev-vdW-DF2's lattice (a = 5.437 Å), and is 10.9 Å thick, with its lowest 50% of atoms held and Si outermost. In rev-vdW-DF2 it had the lowest surface energy of 18 endings of 9 low-index faces that aren't polar, each in its smallest cell, at chemical potentials midway between those of the film's equilibria with its two neighbouring solids. In rev-vdW-DF2's tests of this slab with Cl, CO and an adatom, a finer k-mesh than the energies' moved an energy of adsorption by up to 0.02 eV (2.5%), a wider cell (where the site was the same) by 0.009 eV (1.1%), and more held layers by 0.01 eV (1.2%), where the percentages are of those energies' mean size.", "method": "Plane-wave PAW DFT in our DFT code. rev-vdW-DF2 made the structures and vibrations, from starts that learned potentials proposed, and r²SCAN+rVV10, optB88-vdW and RPBE are single points on those structures. optB88-vdW is close kin to rev-vdW-DF2, so their agreement shows little. RPBE has no dispersion, so it binds large fragments too weakly, to the slab and to each other. A star marks what is adsorbed. Energies are electronic, with no zero-point energy unless they say so. PET-MAD ran with D3 dispersion. The slab is Ni36Si72, with its lowest 54 atoms held, in a cell of 1.15 nm² by 27.5 Å, with a dipole correction. Its k-mesh is 2×2 shifted for structures and 3×3 shifted for energies, which are extrapolated from a Gaussian smearing of 0.2 eV. Each energy had a search for lower electronic states. rev-vdW-DF2's also tested for a magnet, and the other methods have spin only where it found one. In a bond or a structure the slab's atoms are marked (s) and the layer's (l), and z is from the slab's highest atom under the layer alone. Atoms count as bonded within 1.22 times the sum of their covalent radii plus 0.1 Å, and hollows of different stacking aren't told apart. Wavenumbers are with the slab held still, so by the reduced mass the stretch of a bond to one of its atoms is too low, by up to about half where that atom is much the lighter. The layer is held still too, so the stretch of a heavy atom's bond to one of its light atoms can be several times too low. The layer serves as the surface. Its atoms stay near their places in the lowest arrangement found in which all touch the slab, and none of the slab's moves by over about 1.8 Å. Each energy is taken against that layer alone. Whatever the equation names is added to the whole layer. Whether such a layer would form, or last at a process's temperature, isn't tested here.", "the_layer_alone_in_rev-vdW-DF2": {"copies_by_their_bonds": {"Si to 1 Ni and 3 Si": 6, "Si to 1 Si": 3}, "contacts_of_bonding_length_between_copies": {"Si–Si": 9}}, "known_errors": ["Against 9 binding energies of H, O and small molecules on Ru, Rh and Ir, derived from measurements, the mean absolute error was 0.33 eV (29% of the mean size) in rev-vdW-DF2, 0.49 (43%) in r²SCAN+rVV10, 0.33 (29%) in optB88-vdW and 0.29 (25%) in RPBE. In rev-vdW-DF2, all of them were too strong. RPBE's error is mostly that of NH₃ and two alkanes, which it binds too weakly or not at all. In rev-vdW-DF2, 7 differences between them of over 0.2 eV (0.61 on average) were 25% off, and 100% had the right sign. So rev-vdW-DF2 missed our pass mark (0.2 eV and 25%, with differences under 50% off and 85% right in sign). Trends between faces are barely tested. No measured case had a halogen, a precursor or a large ligand, or was on Mo or a compound.", "That check is of clean faces. Among spectators only two values were checked, water's binding among O on Ru and CO's barrier to burning among O on Rh (with 0.44 of a layer, against the measured 0.5), and the mean absolute error was 0.18 eV (20% of the mean size) in rev-vdW-DF2, 0.33 (37%) in r²SCAN+rVV10, 0.18 (21%) in optB88-vdW and 0.27 (30%) in RPBE. These are too few for a pass.", "A lower arrangement may exist. A fragment that is no step's reactant has seldom had such a start.", "Of 161 random states and tops on covered faces, a search twice as long from another seed found one lower by over 0.1 eV for 29 (18%), by 1.12 eV at most, and only a higher one for 25. It found one for 1 of the 2 that had none.", "In 14 random cases with no spin in the narrower cells, VASP's r²SCAN+rVV10 gave the saddles' heights over their two ends within 0.008 eV of this program's on average (1.0% of their mean size), and 0.04 eV at worst."], "search": "The learned potential PET-MAD relaxed 32 starts. Another learned potential relaxed the lowest again, with more starts. DFT relaxed 2 of the proposed structures.", "reaction": "Ni(solid) → Ni*", "its_energy_eV": {"covered": {"rev-vdW-DF2": -0.35, "r²SCAN+rVV10": -0.39, "optB88-vdW": -0.27, "RPBE": -0.44, "range": "0.17 eV, 47% of their mean size (0.12 eV without RPBE)", "signs": "agree"}, "clean": {"rev-vdW-DF2": -0.28, "r²SCAN+rVV10": -0.28, "optB88-vdW": -0.23, "RPBE": -0.4}}, "rise_from_the_clean_face_eV": {"rev-vdW-DF2": -0.07, "r²SCAN+rVV10": -0.1, "optB88-vdW": -0.04, "RPBE": -0.04, "range": "0.06 eV, of values near zero (0.06 eV without RPBE)", "signs": "agree"}, "in_rev-vdW-DF2": {"bonded": "Ni to 3 Ni and 5 Si", "bonded_on_the_clean_face": "Ni to 3 Ni and 4 Si", "bonds_to_the_slab_Å": {"Ni1–Si(s)": [2.21, 2.31, 2.31, 2.34], "Ni1–Si(l)": [2.39], "Ni1–Ni(s)": [2.57, 2.58, 2.58]}, "bader_charge_e": -0.33, "work_function_eV": {"the_layer_alone": 4.73, "with_it": 4.72}, "wavenumbers_cm-1": "192 205 207", "structure_Å": "Ni1 0.00 0.00 0.28; Si(s) -0.07 0.04 -1.92; Ni(s) -2.00 -1.09 -0.92; Ni(s) -0.06 2.28 -0.92; Ni(s) 1.87 -1.08 -1.11; Si(s) 1.96 1.20 0.05; Si(s) -2.01 1.16 0.01; Si(s) -0.06 -2.30 0.05; Si(l) 1.87 -1.08 1.30"}, "run_times": ["a search for a fragment's layers with the learned potential PET-MAD (129 atoms): 3,088 s on 16 vCPUs (AMD EPYC).", "anneals by molecular dynamics, and relaxations with a learned potential, and not DFT (117 atoms): 99 s on one shared H100.", "relaxations with a learned potential, and not DFT, 2 runs (117 to 118 atoms): 1 to 2 s each on one shared H100.", "rev-vdW-DF2 relaxation of a slab in our DFT code, 6 runs (117 to 118 atoms): 80 to 169 s each on 16 vCPUs (AMD EPYC).", "rev-vdW-DF2 single point on a slab in our DFT code, with a search for lower electronic states, 3 runs (117 to 118 atoms): 93 to 577 s each on 16 vCPUs (AMD EPYC, Intel Xeon).", "a search for a fragment's poses with the learned potential PET-MAD (118 atoms): 99 s on 16 vCPUs (AMD EPYC).", "r²SCAN+rVV10 single point on a slab in our DFT code, with a search for lower electronic states, 2 runs (117 to 118 atoms): 219 to 244 s each on 16 vCPUs (AMD EPYC).", "optB88-vdW single point on a slab in our DFT code, with a search for lower electronic states, 2 runs (117 to 118 atoms): 53 to 112 s each on 16 vCPUs (AMD EPYC).", "RPBE single point on a slab in our DFT code, with a search for lower electronic states, 2 runs (117 to 118 atoms): 50 to 53 s each on 16 vCPUs (AMD EPYC).", "rev-vdW-DF2 force constants of an adsorbate by finite differences in our DFT code (118 atoms): 125 s on 16 vCPUs (AMD EPYC)."]}